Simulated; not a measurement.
{"formula": "Pt7Cu", "space_group": "Fm-3m", "property": "dilute substitutional solute", "of": {"solute": "Sn"}, "method": {"name": "r²SCAN supercell, relaxed in a fixed cell and corrected for its strain", "program": "dft", "known_error": "In pure non-magnetic metals, plain r²SCAN missed 22 measured heats of solution by 0.13 eV on average and up to 0.5, 32 changes of volume by 0.6 Å³ and up to 3.8, with transition metals' the worst, and 18 bindings with a vacancy by 0.07 eV and up to 0.2, and all three heats at saturation were 0.3 to 0.7 eV too high; no compound was checked."}, "notes": ["One atom of Sn took the place of one of Cu or Pt in a supercell of 48 atoms that repeats every 9.6 Å, and the atoms were relaxed in the fixed cell. Each of three unlike sites was calculated.", "An element's sites are numbered in the order in which the structure lists them.", "The values leave out spin–orbit coupling."], "values": {"replaces": "Cu", "heat_of_solution_from_its_element_eV": -1.4, "chemical_potential_of_the_replaced_atom_for_that_heat_from_its_element_eV": -0.66, "heat_of_solution_at_saturation_eV": 0.17, "change_of_volume_Å3_per_solute_atom": 7.1}, "structure": {"cell": {"a": 7.806}, "sites": [["Pt", "4a", 0, 0, 0], ["Pt", "24d", 0, 0.25, 0.25], ["Cu", "4b", 0.5, 0.5, 0.5]], "relaxed_in": "r²SCAN", "starting_structure": "a measured one from the Crystallography Open Database"}, "ground_state": {"method": "r²SCAN", "program": "dft", "energy_above_hull_meV_per_atom": 0, "magnetic_order": "none"}, "notes_on_the_results": {"notes": ["Its heat of solution on Cu is −1.40 eV, counted from grey Sn (space group Fd-3m), so dissolving it gives off heat. That is for the growth of the host that favours the solute most, with a chemical potential, counted from the element at 0 K, of −0.66 eV for Cu, in equilibrium with elemental Pt. The heat would be −1.04 eV on Pt1 and −1.02 eV on Pt2, in the growth that favours each. So those differences needn't be site preferences. The Sn prefers the site of Cu to that of Pt1 by 0.38 eV where the host is grown poorest in Cu, and the site of Cu to that of Pt1 by 0.19 eV where it is poorest in Pt. At saturation the heat on Cu is 0.17 eV, with chemical potentials, counted from the elements at 0 K, of −1.57 eV for Sn and −0.66 eV for Cu, in equilibrium with elemental Pt and solid Pt₃Sn from the Materials Project. The higher the heat at saturation, the less dissolves. r²SCAN puts grey tin about 0.1 eV too low beside the metal, which raises a heat that is counted from it.", "With the Sn on Cu, relaxing moves the nearest atoms: 12 Pt by 0.04 Å outwards. The Sn stays on the site, and as nearest neighbours has 12 Pt at 2.80 Å. By the cell's stress and the host's bulk modulus, each atom of Sn would swell the crystal by 7.1 Å³, or 48% of a mean atom's volume. For the fixed cell's strain, 0.04 eV has been taken off its energy there. This state has no moments, and no run started with one on the solute.", "On Pt1 the Sn would change the volume by +4.2 Å³, and has 12 Pt at 2.77 Å. On Pt2 it would change the volume by +4.2 Å³, and has 10 Pt at 2.75 to 2.78 Å and 2 Cu at 2.83 Å.", "No site between the atoms was calculated. Each cell was relaxed again after the Sn had been pushed 0.3 Å off its place, so that no symmetry could hold it. That gained no more than 0.02 eV. A lower form may still have been missed. Zero-point motion and the entropy of vibrations are left out."]}, "run_times": {"this_property": ["Choice of a supercell: 3 s on 16 vCPUs (AMD EPYC).", "r²SCAN single point (8 atoms, 1,296 k-points): 54 s on 4 vCPUs (AMD EPYC).", "r²SCAN single point, 2 runs (8 atoms, 1,296 k-points): 42 s each on 4 vCPUs (AMD EPYC).", "r²SCAN single point, 6 runs (48 atoms): from 51 s (3×3×3 k-mesh, spin-polarised) to 2.0 min (6×6×6 k-mesh) on 16 vCPUs (AMD EPYC), summing to 8.5 min.", "r²SCAN relaxation in a fixed cell, 9 runs (48 atoms, 3×3×3 k-mesh): from 23 s (4 steps) to 78 s (5 steps) on 16 vCPUs (AMD EPYC), summing to 6.8 min.", "Together these used 4.3 vCPU-hours.", "Its runs, timed or not, include those on the perfect crystal, but not any shared ones behind its elements' energies and its competing phases."]}}